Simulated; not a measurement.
{"formula": "MgIn2N2", "space_group": "R-3m", "property": "spin–orbit splittings at the band edges", "method": {"name": "r²SCAN with spin–orbit coupling", "program": "dft", "known_error": "In our tests on 11 semiconductors with no atom heavier than tellurium, r²SCAN's split-off energies were typically 5% under the measured ones (in Carrier and Wei, arXiv:cond-mat/0403409), while its gaps are usually too narrow, and its spin splittings have had only one test against measurement (Sakano et al., arXiv:1205.3005)."}, "notes": ["The bands, and so the gap, were made self-consistent with spin–orbit coupling, with no atom moved.", "The crystal has an inversion, which with time reversal keeps every level twofold, so no band's spins are split.", "Coordinates of k are in the reciprocal axes of the conventional cell."], "structure": {"cell": {"a": 3.305, "c": 23.084}, "sites": [["Mg", "3a", 0, 0, 0], ["In", "6c", 0, 0, 0.4391], ["N", "6c", 0, 0, 0.2769]], "relaxed_in": "r²SCAN", "starting_structure": "a calculated one from the Alexandria database"}, "values": {"r²SCAN_gap_without_the_coupling_eV": 0.58, "r²SCAN_gap_with_the_coupling_eV": 0.58, "valence_top_at": "near k = (0.07, 0.07, 1.5)", "conduction_bottom_at": "zone-boundary point k = (0, 0, 1.5)", "valence_spin_splitting_meV": 0, "valence_spin_splitting_coefficient_α_eV_Å": 0, "conduction_spin_splitting_meV": 0, "conduction_spin_splitting_coefficient_α_eV_Å": 0}, "ground_state": {"method": "r²SCAN", "program": "dft", "energy_above_hull_meV_per_atom": 12, "magnetic_order": "none"}, "notes_on_the_results": {"notes": ["Without the coupling, neither edge is a threefold level that lies clear of the other bands, so no split-off energy is given.", "The remaining notes are on the crystal's structure and ground state.", "At its size, the gap in r²SCAN is typically 20 to 40% too narrow, by our tests, and can be under half the real one."]}, "run_times": {"this_property": ["r²SCAN+SOC single point with band energies (5 atoms, 121 k-points, with a search for the band edges over many further k-points): 3 s on 16 vCPUs (AMD EPYC)."]}}